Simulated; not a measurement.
{"material": "amorphous Si₇₉N₁₆H₅ at 2.418 g/cm³", "nominal_atomic_percent": {"H": 5.0, "N": 16.0, "Si": 79.0}, "how_its_cells_were_made": "Learned potentials (NEPs) cooled 6 melts of about 105 atoms (starting temperature 2800 to 3200 K) at 6.5 to 390 K/ps, at the stated density. Of several coolings of each, the amorphous one of lowest energy was annealed by the learned potential PET-MAD. The amorphous ones were 6 from NEP89. VASP, in r²SCAN+rVV10 without spin, then relaxed each glass's atoms at 0 K. Springs hindered gas molecules from forming while it was hot. The density is an input. So fast a quench leaves far more dangling bonds than a real film has, and the composition may really crystallise or unmix.", "cell": "Number 1 of 6. One cell's values scatter about the glass's.", "atoms_in_the_cell": {"H": 5, "N": 17, "Si": 83}, "structure": {"method": "A learned potential's quench, last relaxed in r²SCAN+rVV10 by our DFT code.", "cubic_cell_side_angstrom": 12.091, "positions_angstrom": {"H": [[11.37, 7.34, 10.13], [11.88, 3.65, 10.55], [2.73, 2.78, 10.04], [8.3, 6.64, 7.03], [8.75, 11.13, 5.68]], "N": [[9.2, 8.03, 9.02], [7.72, 11.4, 3.02], [7.88, 8.73, 11.27], [11.43, 9.73, 8.23], [6.94, 8.86, 1.94], [9.94, 9.89, 3.74], [1.66, 0.51, 10.8], [0.09, 2.71, 10.29], [11.16, 6.84, 7.56], [11.02, 11.95, 11.76], [9.92, 5.3, 9.85], [10.15, 0.35, 2.33], [11.61, 0.35, 8.99], [9.3, 10.07, 1.05], [7.36, 9.18, 4.67], [9.63, 8.78, 6.34], [7.01, 8.89, 7.35]], "Si": [[4.86, 1.07, 9.65], [5.64, 7.66, 1.74], [2.52, 10.26, 8.66], [3.86, 11.86, 1.84], [2.34, 5.31, 3.89], [2.75, 11.34, 6.63], [5.76, 3.68, 2.32], [3.13, 11.73, 10.34], [10.08, 0.99, 0.64], [11.45, 3.29, 3.14], [11.24, 8.52, 6.95], [1.15, 7.74, 11.01], [1.21, 10.99, 4.96], [3.09, 4.79, 7.87], [1.46, 2.06, 2.86], [0.49, 9.69, 9.61], [6.56, 5.77, 9.33], [6.74, 9.97, 3.23], [6.19, 4.62, 5.6], [3.6, 8.38, 2.72], [11.36, 2.07, 8.88], [11.55, 0.29, 5.74], [4.12, 2.61, 8.01], [0.11, 6.16, 0.43], [2.77, 6.51, 9.63], [10.03, 3.29, 1.17], [6.59, 7.98, 10.41], [2.21, 8.86, 0.78], [1.64, 2.24, 10.91], [4.59, 1.98, 1.12], [2.17, 5.22, 1.29], [2.59, 7.49, 4.64], [6.03, 2.15, 11.35], [2.56, 1.54, 6.7], [8.59, 4.52, 8.92], [4.52, 10.41, 3.5], [7.39, 0.9, 3.7], [8.96, 2.27, 9.29], [8.25, 8.7, 0.84], [6.34, 11.67, 8.56], [7.99, 2.96, 2.69], [6.64, 5.57, 1.21], [0.38, 10.0, 1.58], [10.6, 5.31, 4.18], [4.76, 8.12, 11.79], [3.8, 8.37, 8.42], [8.88, 6.45, 1.07], [10.43, 6.81, 9.15], [4.31, 7.69, 6.25], [2.4, 2.92, 0.92], [1.56, 11.78, 2.69], [3.28, 2.16, 4.5], [0.12, 11.85, 10.5], [11.29, 8.86, 3.26], [5.97, 9.34, 8.68], [3.82, 10.35, 12.08], [8.36, 4.45, 4.6], [5.98, 2.5, 6.55], [11.32, 5.45, 6.45], [5.34, 1.03, 4.81], [0.63, 8.73, 5.1], [8.23, 1.0, 11.18], [10.69, 11.36, 7.97], [5.18, 5.8, 7.32], [3.8, 5.92, 11.67], [9.31, 10.96, 2.53], [10.69, 10.21, 12.07], [1.33, 4.47, 6.08], [8.84, 1.73, 5.48], [10.17, 5.2, 11.65], [9.15, 9.3, 10.25], [7.74, 1.25, 7.48], [8.54, 11.41, 9.44], [8.49, 8.05, 7.44], [10.84, 6.74, 2.35], [6.14, 9.14, 5.89], [5.81, 4.63, 11.27], [8.94, 9.77, 5.13], [9.43, 3.93, 6.68], [4.86, 11.06, 5.74], [4.39, 4.22, 4.15], [0.38, 2.32, 6.74], [10.54, 1.26, 3.85]]}}, "density": {"method": "It's an input.", "g_per_cm3": 2.42}, "pressure": {"method": "The static pressure at that density, in r²SCAN+rVV10 by our DFT code.", "known_error": "It was within 1.5 GPa of VASP's in 19 films. It depends on the quench, and isn't a prediction of a deposited film's stress.", "gpa": -0.8}, "thermal_conductivity": {"method": "Calculated by the harmonic theory of Allen and Feldman, in r²SCAN+rVV10 without spin, by our plane-wave PAW DFT code. That relaxed the cell's atoms again at its volume, to 0.003 eV/Å, and found its force constants by perturbation theory, at 500 eV and the k-point (¼, ¼, ¼). They were interpolated to 4×4×4 wavevectors, with the long-ranged forces of the Born charges. A mode's diffusivity sums its couplings to the others by the heat flux, and we gave that sum's delta function a Gaussian's standard deviation of 1.2 meV, which is four spacings of the lower half of the modes. The modes have Bose–Einstein statistics, and the structure is frozen at every temperature. Anharmonicity, the long free paths of sound waves, any electrons' heat and a film's interfaces are left out.", "known_error": "It failed its check, and can read far too low. For 17 films of silicon nitride, silicon and carbon at room temperature, it gave a median 0.7 of the measured value, and 0.4 to 1.0 for eight in ten. It told them apart no better than one constant does. Hydrogenated silicon came out at a third of the measured value, and a bulk diamond-like carbon at under a tenth. Three carbon films read 0.8 to 1.5 at room temperature, and 0.4 to 0.9 at 100 K.", "cautions": ["Some of these results are doubtful; see the notes after them."], "at_300_k_w_per_m_k": 0.775, "along_x_y_and_z_at_300_k_w_per_m_k": [0.772, 0.729, 0.823], "by_temperature_w_per_m_k": {"100 K": 0.447, "150 K": 0.6, "200 K": 0.688, "250 K": 0.741, "300 K": 0.775, "400 K": 0.813, "500 K": 0.832, "600 K": 0.844}, "notes_on_the_results": {"cautions": ["In this cell, halving or doubling the Gaussian changes the value at 300 K by 11%.", "In this cell, halving or doubling the Gaussian changes the value at 100 K by 18%."]}}, "dielectric_response": {"method": "Perturbation theory in r²SCAN+rVV10 by our DFT code, on a shifted 2×2×2 mesh, with the ions' part from the harmonic modes at Γ. One soft mode can dominate that part in a cell.", "known_error": "These weren't checked against measurements, and defect levels in a quenched cell's gap can inflate them. In 16 cells the electronic constant was a median 7% above that of a method in VASP, and the static one 11%.", "electronic_dielectric_constant": 16.0, "static_dielectric_constant": 18.1, "mean_born_charges_e": {"H": -0.53, "N": -3.44, "Si": 0.74}}, "run_times": ["r²SCAN+rVV10 relaxation, perturbation theory with a field and Allen–Feldman sums in our DFT code (105 atoms): 1,010 s on 16 vCPUs (AMD EPYC)."]}